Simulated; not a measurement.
{"formula": "Sb2O2BrCl", "space_group": "P4mm", "property": "refractive index and optical absorption", "method": {"name": "r²SCAN+rVV10 by independent particles, moved to HSE06's gap, without excitons, local fields, phonons or spin–orbit coupling", "program": "dft", "known_error": "In our tests on 54 crystals with direct gaps over 1.2 eV, it missed the refractive index measured below the gap by 3% on average, while Abbe numbers were about a quarter too high, and absorption near the edge was often only half the measured."}, "notes": ["Local fields would lower the index and the absorption most for light polarised perpendicular to its layers. In our tests on four layered semiconductors, that index less the one within the layers was 0.2 to 0.6 too high, so a large birefringence may be half the real one, and a small one many times too small or of the wrong sign. If p, d or f levels of Sb form a band edge, spin–orbit coupling mixes them, which can brighten a weak or forbidden transition, though not one that parity forbids, and can shrink the spread between polarisations.", "The onsets share the error of HSE06's gap. In our tests on 31 oxides and halides of Zn, Cd, Ga, In, Ge, Sn or Sb, HSE06's gap was nearly always narrower than the measured one, by 0.55 eV on average.", "The remaining notes are on the crystal's structure and ground state.", "The gap in r²SCAN+rVV10 is typically 20 to 30% too narrow, by our tests."], "caution": "Some of these results are doubtful; see the notes after them.", "values": {"refractive_index_at_long_wavelengths": 2.51, "electronic_permittivity": 6.32, "refractive_index_at_589_nm": 2.65, "refractive_index_at_589_nm_by_polarisation": {"across c": 2.75, "along c": 2.43}, "birefringence_at_long_wavelengths": 0.274, "birefringence_at_589_nm": 0.32, "abbe_number": null, "onset_of_direct_absorption_at_1_per_μm_eV": 3.62, "onset_above_band_gap_eV": 1.16, "onset_of_direct_absorption_at_10_per_μm_eV": 3.98, "direct_absorption_at_589_nm_per_μm": 0, "efficiency_of_an_ideal_solar_cell_0.5_μm_thick_by_direct_absorption_percent": 0.7}, "structure": {"cell": {"a": 3.783, "c": 7.855}, "sites": [["Sb", "1a", 0, 0, 0], ["Sb", "1b", 0.5, 0.5, 0.3089], ["O", "2c", 0.5, 0, 0.1543], ["Br", "1a", 0, 0, 0.5069], ["Cl", "1b", 0.5, 0.5, 0.83]], "relaxed_in": "r²SCAN+rVV10", "starting_structure": "a calculated one from the Open Quantum Materials Database"}, "ground_state": {"method": "r²SCAN+rVV10", "program": "dft", "energy_above_hull_meV_per_atom": 31, "magnetic_order": "none"}, "notes_on_the_results": {"notes": ["Every transition is moved up by 0.60 eV, which makes the least direct gap 3.17 eV, as in HSE06. The band gap in HSE06 is 2.47 eV, and without phonons nothing is absorbed between the two.", "The transition across r²SCAN+rVV10's least direct gap, at Z, is weak: its Kane energy 2|p|²/m is 0.10 eV, as a mean over polarisations (0.00 across c and 0.30 along c). The first transition at that point whose mean Kane energy is 1 eV or more lies 0.38 eV higher.", "Direct absorption that is under 1 per μm, but can still matter in a thick piece, begins at the least direct gap of 3.17 eV.", "Some polarisation reaches 1 per μm at 3.55 eV, and at 3.90 eV all of them do, a spread of 0.35 eV. By axis, it is first reached at 3.90 eV across c and 3.55 eV along c.", "Up to 10 eV, the mean ε₂, smoothed by 0.1 eV, has a peak of 13 at 6.3 eV.", "The mean index rises by 0.1119 from 656 to 486 nm, for an Abbe number of 14.8, which doesn't count, since with phonons the crystal would absorb some of that light across its indirect gap.", "Sunlight (AM1.5G) offers 6.6 mA/cm² above the band gap of 2.47 eV, of which a film 500 nm thick on a mirror, with no reflection at its front, absorbs 0.3 by direct transitions. With only the radiative loss of a perfect absorber with that gap, a film's efficiency would be 0.7%. With so indirect a gap a real film also absorbs with a phonon's help, as silicon does, and could be far more efficient.", "Spin–orbit coupling, which is left out, narrows the least direct gap by 0.07 eV, and may move the onsets by as much."]}, "run_times": {"this_property": ["HSE06 single point with band energies (6 atoms, 72 k-points, bands at 4 k-points): 16 s on 16 vCPUs (Intel Xeon).", "r²SCAN+rVV10 single point with independent-particle optics (6 atoms, 144 k-points, 51 bands, k·p interpolation between the k-points): 29 s on 4 vCPUs (Intel Xeon).", "r²SCAN+rVV10 single point with independent-particle optics (6 atoms, 144 k-points, 1 k-point for the optics, 12 empty bands): 14 s on 4 vCPUs (Intel Xeon).", "Together these used 7.1 vCPU-minutes."]}}